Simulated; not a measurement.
{"subject": "A step of wet etching: the Si–O bond of Si(OSiH₃)F₂–OSiH₃, attacked in water by HF with H₃PO₄, with 3 further water molecules", "context": "The cluster is a free molecule that stands for one site of SiO₂, with no lattice to hold it. The etchant is met in hot phosphoric acid with a fluoride. Clusters and etchants are crossed systematically, so this needn't be a workable etch, and one step's rate isn't a film's etch rate.", "cluster_smiles": "F[Si:1](F)(O[SiH3])[O:2][SiH3]", "etchant_smiles": "[FH:3].OP(O)(O)=O", "numbered_atoms": "1 is the centre, 2 leaves it, and 3 or an atom like it attacks. Protons on N, O, S and halogens are free to move, so the names are of the starting forms.", "total_charge": 0, "method": {"search": "A learned potential (OrbMol-v2), with a correction for the solvent that we fitted to DFT, searched at random for the complexes, intermediates and saddles, with protons passing directly or by way of the other molecules. It kept only paths on which the named etchant breaks the named bond, though a water may bind the centre too, and which leave the cluster's other bonds whole. So an attack by another of the molecules, on another bond or on a capping group may be faster. Most of that search ran on a quicker network that we taught to copy the potential, which then refined the lowest. All structures are closed shells, so no path by way of radicals, or of the solid's own electrons and holes, was searched.", "structures_and_vibrations": "B3LYP-D4 in PySCF, in a C-PCM continuum of water with SMD's radii (but at least 2 Å for metals), then converged the lowest candidates, followed each saddle downhill to both its ends by relaxations in short steps, and gave the vibrations, by differences of its forces. Its basis is def2-SVP on H to F, and def2-TZVP on heavier atoms without the main groups' f functions, with diffuse functions on N, chalcogens and halogens. Every structure, vibration and energy here is from DFT or beyond. ", "energies": "Final energies are single points by PySCF, in the def2-TZVPD basis with density fitting, in SMD's continuum of water at 25 °C, with SMD18's radii for Br and I and at least 2 Å for each metal. Elements past Kr have def2's scalar-relativistic core potentials, and there is no other relativity, no spin–orbit coupling and no counterpoise correction. The second continuum is C-PCM, with 1.2 times the van der Waals radii (1.32 Å for H, and at least 2.4 Å for metals) and no surface tensions. The values in a vacuum are on the same structures. There most ions with two or more negative charges don't bind their last electrons, which only the basis holds in. CCSD(T) is a composite estimate of its basis limit in a vacuum, with ωB97M-V's solvation energy added: Hartree–Fock in quadruple zeta, MP2's correlation extrapolated from triple and quadruple zeta (both by PySCF), and Psi4's DLPNO-CCSD(T) less its local MP2 in triple zeta, with its normal cut-offs, but for a tight one on pairs and looser ones on triples. The bases are jun-cc-pV(n+d)Z for H, B to F and Al to Cl, cc-pwCVnZ for the d block, and aug-cc-pwCVnZ less its highest diffuse shell for the heavier p block, with core potentials from Cu on. The d block's outer cores and the heavier p block's d shells are correlated, and other cores are frozen. On 14 small reactions of ours, the local approximation was 0.014 eV (0.6% of their mean size) from canonical CCSD(T) on average, and at most 0.04 eV (3%), and bound every complex a little too weakly.", "charges_and_bond_orders": "Charges, Wiberg's bond orders (both in intrinsic atomic orbitals) and frontier levels are ωB97M-V's in SMD. Atoms are numbered by their lines in that point's own structure, and angles are in degrees.", "free_energies": "A free energy adds to each method's energy the zero-point and thermal terms of a rigid rotor and harmonic oscillator, with Grimme's free-rotor entropy for soft modes, at 1 mol/L. Each state is the lowest arrangement that was found for it, with no symmetry number or entropy of conformers, so values are for one bond. Changes of conformer and of hydrogen bonds, the moves of protons away from an intermediate's centre or within the reactants' and products' complexes, and a metal's uptake of water are all taken to be fast.", "barriers_and_rates": "The barrier is the largest rise in free energy along the path, from the separate reactants, their complex, or any intermediate that is reached before that rise's top. B3LYP-D4, with estimated thermal terms, judges which minima off the path are so reached. But where such a minimum seemed deep enough to raise the barrier, and its way in lay within about 30 kJ/mol of that top, ωB97M-V at 25 °C settles it for all methods. Every method's barrier is along the path that is lowest by ωB97M-V, which needn't be its own lowest. Rates are Eyring's, with no tunnelling or recrossing. The continuum is that of pure water at 25 °C at every temperature, which is a rough stand-in for a hot or concentrated bath, and its own entropy is counted in the energy. Bringing molecules together costs a gas's entropy here, so a barrier from the separate reactants probably grows too fast with temperature, by roughly 15 kJ/mol in 100 K, and these rates give no reliable activation energy."}, "known_errors": "These calculations missed their check against measurements, in every method. On 31 measured rates of molecules in water, ωB97M-V's barriers are 13 kJ/mol (17%) off on average, which is over a hundredfold in rate. It orders 49 of 53 clearly different pairs of molecules' rates rightly, but its differences are about as far off as the measured ones are large. Against 19 etch rates of Si, Ge and their compounds, each taken as one site's barrier, it's 27 kJ/mol (30%) off, and orders only 16 of 21 clear pairs rightly, so it doesn't predict selectivities. Its 22 activation energies are 30 kJ/mol (51%) too low on average. No molecule tested an oxidation, fluoride's attack on Si, or any bond of Si or Ge but Si–O, and nothing tested HfO₂, ZrO₂, a low-k film or any III–V compound but AlN. For Si–O bonds, ωB97M-V's barriers are 13 kJ/mol (19%) too high on average for four methylsiloxanes with H₃O⁺ and OH⁻, but 30 (30%) too low against six etch rates of silica. In our own tests, three new searches in place of the one, with an earlier and less thorough way of following them up, moved 102 barriers by 4 kJ/mol (6%) on average, 13 of them by over 10, and by at most 26. Converging and vibrating the structures again in a triple-zeta basis on every atom moved 21 smaller cases' barriers by 1.2 kJ/mol (1.4%) on average, and by at most 4. The forces leave out the grid's response. Adding it, on a finer grid, moved 34 structures' free energies by 0.3 kJ/mol on average (0.4% of a typical barrier), and by at most 3.", "separate_reactants": {"about": "The zero of every level is the cluster alone at 1 mol/L, and the etchant together with its waters at 1 mol/L, each in the continuum. That leaves out the coming together of HF and H₃PO₄ from a dilute bath, whose free energy is +3 kJ/mol by ωB97M-V at 1 mol/L, from three waters round each.", "cluster": {"centre": "Si2", "centre's_charge": 2.09, "centre's_neighbours": [{"atoms": "Si2–O6", "group": "O(Si), which leaves", "length_ang": 1.59, "bond_order": 0.78, "charge": -1.02, "hydrogen_bonds_accepted": 0}, {"atoms": "Si2–F1", "group": "F", "length_ang": 1.597, "bond_order": 0.64, "charge": -0.58, "hydrogen_bonds_accepted": 0, "angle_from_the_leaving_atom": 109}, {"atoms": "Si2–F3", "group": "F", "length_ang": 1.596, "bond_order": 0.64, "charge": -0.58, "hydrogen_bonds_accepted": 0, "angle_from_the_leaving_atom": 109}, {"atoms": "Si2–O4", "group": "O(Si)", "length_ang": 1.589, "bond_order": 0.78, "charge": -1.02, "hydrogen_bonds_accepted": 0, "angle_from_the_leaving_atom": 115}], "highest_filled_eV": -11.351, "lowest_empty_eV": 0.655, "imaginary_modes_counted_as_real_per_cm": ["36i"]}, "etchant_with_its_waters": {"molecules": "H₃PO₄ + HF + 3 H₂O", "highest_filled_eV": -11.449}}, "mechanism": "associative: the centre takes a new group, and the bond breaks afterwards", "lowest_path_found": [{"point": "the reactants' complex", "molecules": "Si₃H₆O₂F₂ + H₃PO₄ + HF + 3 H₂O", "free_energy_at_25_C_kJ_per_mol": {"ωB97M-V": 32.4, "PBE0-D3(BJ)": 34.5, "r²SCAN-D4": 33.8, "LC-ωPBE-D3(BJ)": 32.3, "ωB97M-V in C-PCM": 41.7}, "energy_without_thermal_terms_by_ωB97M-V_kJ_per_mol": -30.9, "centre": "Si2", "centre's_charge": 2.07, "centre's_neighbours": [{"atoms": "Si2–O6", "group": "O(Si), which leaves", "length_ang": 1.589, "bond_order": 0.78, "charge": -1.01, "hydrogen_bonds_accepted": 0}, {"atoms": "Si2–F1", "group": "F", "length_ang": 1.597, "bond_order": 0.64, "charge": -0.57, "hydrogen_bonds_accepted": 0, "angle_from_the_leaving_atom": 111}, {"atoms": "Si2–F3", "group": "F", "length_ang": 1.601, "bond_order": 0.64, "charge": -0.58, "hydrogen_bonds_accepted": 0, "angle_from_the_leaving_atom": 107}, {"atoms": "Si2–O4", "group": "O(Si)", "length_ang": 1.59, "bond_order": 0.77, "charge": -1.02, "hydrogen_bonds_accepted": 0, "angle_from_the_leaving_atom": 115}]}, {"point": "saddle 1", "what": "Between the two ends of its descents, Si2–F8 forms.", "unstable_mode_per_cm": "171i", "that_mode_mostly_changes": ["Si2–F8"], "free_energy_at_25_C_kJ_per_mol": {"ωB97M-V": 53.3, "PBE0-D3(BJ)": 57.3, "r²SCAN-D4": 47.2, "LC-ωPBE-D3(BJ)": 57.3, "ωB97M-V in C-PCM": 67.4}, "energy_without_thermal_terms_by_ωB97M-V_kJ_per_mol": -23.3, "centre": "Si2", "centre's_charge": 2.02, "centre's_neighbours": [{"atoms": "Si2–O6", "group": "O(Si), which leaves", "length_ang": 1.62, "bond_order": 0.72, "charge": -1.01, "hydrogen_bonds_accepted": 1}, {"atoms": "Si2–F1", "group": "F", "length_ang": 1.603, "bond_order": 0.64, "charge": -0.57, "hydrogen_bonds_accepted": 0, "angle_from_the_leaving_atom": 113}, {"atoms": "Si2–F3", "group": "F", "length_ang": 1.632, "bond_order": 0.59, "charge": -0.6, "hydrogen_bonds_accepted": 0, "angle_from_the_leaving_atom": 101}, {"atoms": "Si2–O4", "group": "O(Si)", "length_ang": 1.609, "bond_order": 0.76, "charge": -1.01, "hydrogen_bonds_accepted": 0, "angle_from_the_leaving_atom": 121}, {"atoms": "Si2–F8", "group": "F", "length_ang": 2.262, "bond_order": 0.18, "charge": -0.6, "hydrogen_bonds_accepted": 2, "angle_from_the_leaving_atom": 83}], "other_imaginary_modes_counted_as_real_per_cm": ["21i"]}, {"point": "intermediate 1", "what": "an adduct", "molecules": "Si₃H₆O₂F₃⁻ + H₃PO₄ + H₃O⁺ + 2 H₂O", "free_energy_at_25_C_kJ_per_mol": {"ωB97M-V": 24.7, "PBE0-D3(BJ)": 29.6, "r²SCAN-D4": 19.1, "LC-ωPBE-D3(BJ)": 25.7, "ωB97M-V in C-PCM": 37.8}, "energy_without_thermal_terms_by_ωB97M-V_kJ_per_mol": -49.6, "centre": "Si2", "centre's_charge": 2.0, "centre's_neighbours": [{"atoms": "Si2–O6", "group": "O(Si), which leaves", "length_ang": 1.682, "bond_order": 0.64, "charge": -0.98, "hydrogen_bonds_accepted": 1}, {"atoms": "Si2–F1", "group": "F", "length_ang": 1.634, "bond_order": 0.61, "charge": -0.59, "hydrogen_bonds_accepted": 0, "angle_from_the_leaving_atom": 120}, {"atoms": "Si2–F3", "group": "F", "length_ang": 1.68, "bond_order": 0.52, "charge": -0.64, "hydrogen_bonds_accepted": 0, "angle_from_the_leaving_atom": 90}, {"atoms": "Si2–O4", "group": "O(Si)", "length_ang": 1.675, "bond_order": 0.65, "charge": -0.99, "hydrogen_bonds_accepted": 1, "angle_from_the_leaving_atom": 120}, {"atoms": "Si2–F8", "group": "F", "length_ang": 1.713, "bond_order": 0.49, "charge": -0.62, "hydrogen_bonds_accepted": 0, "angle_from_the_leaving_atom": 90}], "imaginary_modes_counted_as_real_per_cm": ["9i"]}, {"point": "saddle 2", "what": "Between the two ends of its descents, H26 moves from O12 to O6.", "unstable_mode_per_cm": "385i", "that_mode_mostly_changes": ["O12–H26", "O6–H26"], "free_energy_at_25_C_kJ_per_mol": {"ωB97M-V": 34.7, "PBE0-D3(BJ)": 35.7, "r²SCAN-D4": 27.8, "LC-ωPBE-D3(BJ)": 32.0, "ωB97M-V in C-PCM": 44.4}, "energy_without_thermal_terms_by_ωB97M-V_kJ_per_mol": -27.1, "note": "By ωB97M-V, with the thermal terms, it lies under a neighbouring minimum, and so is no barrier from that side.", "centre": "Si2", "centre's_charge": 2.02, "centre's_neighbours": [{"atoms": "Si2–O6", "group": "OH(Si), which leaves", "length_ang": 1.824, "bond_order": 0.46, "charge": -0.9, "hydrogen_bonds_accepted": 0}, {"atoms": "Si2–F1", "group": "F", "length_ang": 1.638, "bond_order": 0.59, "charge": -0.57, "hydrogen_bonds_accepted": 1, "angle_from_the_leaving_atom": 87}, {"atoms": "Si2–F3", "group": "F", "length_ang": 1.632, "bond_order": 0.6, "charge": -0.58, "hydrogen_bonds_accepted": 0, "angle_from_the_leaving_atom": 87}, {"atoms": "Si2–O4", "group": "O(Si)", "length_ang": 1.645, "bond_order": 0.69, "charge": -1.01, "hydrogen_bonds_accepted": 1, "angle_from_the_leaving_atom": 91}, {"atoms": "Si2–F8", "group": "F", "length_ang": 1.665, "bond_order": 0.56, "charge": -0.62, "hydrogen_bonds_accepted": 0, "angle_from_the_leaving_atom": 175}], "other_changing_bonds": [{"atoms": "O6–H26", "length_ang": 1.17, "bond_order": 0.44}, {"atoms": "O12–H26", "length_ang": 1.233, "bond_order": 0.38}]}, {"point": "intermediate 2", "what": "an adduct", "molecules": "Si₃H₇O₂F₃ + H₃PO₄ + 3 H₂O", "free_energy_at_25_C_kJ_per_mol": {"ωB97M-V": 36.8, "PBE0-D3(BJ)": 40.0, "r²SCAN-D4": 33.0, "LC-ωPBE-D3(BJ)": 35.6, "ωB97M-V in C-PCM": 45.5}, "energy_without_thermal_terms_by_ωB97M-V_kJ_per_mol": -28.4, "centre": "Si2", "centre's_charge": 2.02, "centre's_neighbours": [{"atoms": "Si2–O6", "group": "OH(Si), which leaves", "length_ang": 1.86, "bond_order": 0.42, "charge": -0.87, "hydrogen_bonds_accepted": 0}, {"atoms": "Si2–F1", "group": "F", "length_ang": 1.632, "bond_order": 0.6, "charge": -0.57, "hydrogen_bonds_accepted": 1, "angle_from_the_leaving_atom": 87}, {"atoms": "Si2–F3", "group": "F", "length_ang": 1.627, "bond_order": 0.6, "charge": -0.58, "hydrogen_bonds_accepted": 0, "angle_from_the_leaving_atom": 85}, {"atoms": "Si2–O4", "group": "O(Si)", "length_ang": 1.639, "bond_order": 0.7, "charge": -1.01, "hydrogen_bonds_accepted": 1, "angle_from_the_leaving_atom": 90}, {"atoms": "Si2–F8", "group": "F", "length_ang": 1.659, "bond_order": 0.57, "charge": -0.62, "hydrogen_bonds_accepted": 0, "angle_from_the_leaving_atom": 175}]}, {"point": "saddle 3", "what": "Between the two ends of its descents, Si2–O6 breaks.", "unstable_mode_per_cm": "180i", "that_mode_mostly_changes": ["Si2–O6"], "free_energy_at_25_C_kJ_per_mol": {"ωB97M-V": 45.8, "PBE0-D3(BJ)": 50.6, "r²SCAN-D4": 43.9, "LC-ωPBE-D3(BJ)": 48.6, "ωB97M-V in C-PCM": 53.5}, "energy_without_thermal_terms_by_ωB97M-V_kJ_per_mol": -21.6, "centre": "Si2", "centre's_charge": 2.06, "centre's_neighbours": [{"atoms": "Si2–O6", "group": "OH(Si), which leaves", "length_ang": 2.198, "bond_order": 0.24, "charge": -0.86, "hydrogen_bonds_accepted": 1}, {"atoms": "Si2–F1", "group": "F", "length_ang": 1.629, "bond_order": 0.6, "charge": -0.6, "hydrogen_bonds_accepted": 0, "angle_from_the_leaving_atom": 174}, {"atoms": "Si2–F3", "group": "F", "length_ang": 1.601, "bond_order": 0.63, "charge": -0.57, "hydrogen_bonds_accepted": 0, "angle_from_the_leaving_atom": 80}, {"atoms": "Si2–O4", "group": "O(Si)", "length_ang": 1.595, "bond_order": 0.77, "charge": -1.01, "hydrogen_bonds_accepted": 0, "angle_from_the_leaving_atom": 86}, {"atoms": "Si2–F8", "group": "F", "length_ang": 1.606, "bond_order": 0.62, "charge": -0.57, "hydrogen_bonds_accepted": 0, "angle_from_the_leaving_atom": 80}]}, {"point": "the products' complex", "molecules": "Si₂H₄O₂F₃⁻ + H₃PO₄ + SiH₄O + H₃O⁺ + H₂O", "free_energy_at_25_C_kJ_per_mol": {"ωB97M-V": 34.9, "PBE0-D3(BJ)": 35.8, "r²SCAN-D4": 27.0, "LC-ωPBE-D3(BJ)": 35.7, "ωB97M-V in C-PCM": 46.6}, "energy_without_thermal_terms_by_ωB97M-V_kJ_per_mol": -42.1, "centre": "Si2", "centre's_charge": 2.01, "centre's_neighbours": [{"atoms": "Si2–O6", "group": "OH(Si), which leaves", "length_ang": 5.741, "bond_order": 0, "charge": -0.9, "hydrogen_bonds_accepted": 1}, {"atoms": "Si2–F1", "group": "F", "length_ang": 1.704, "bond_order": 0.49, "charge": -0.62, "hydrogen_bonds_accepted": 1}, {"atoms": "Si2–F3", "group": "F", "length_ang": 1.63, "bond_order": 0.61, "charge": -0.59, "hydrogen_bonds_accepted": 0}, {"atoms": "Si2–O4", "group": "O(Si)", "length_ang": 1.675, "bond_order": 0.65, "charge": -0.99, "hydrogen_bonds_accepted": 1}, {"atoms": "Si2–F8", "group": "F", "length_ang": 1.698, "bond_order": 0.51, "charge": -0.63, "hydrogen_bonds_accepted": 0}, {"atoms": "Si2–O15", "group": "OH", "length_ang": 1.681, "bond_order": 0.66, "charge": -0.84, "hydrogen_bonds_accepted": 1}]}], "barrier": {"at_25_C_kJ_per_mol": {"ωB97M-V": 53.3, "PBE0-D3(BJ)": 57.3, "r²SCAN-D4": 47.2, "LC-ωPBE-D3(BJ)": 57.3, "ωB97M-V in C-PCM": 67.4}, "range_over_the_methods_kJ_per_mol": 20.2, "that_range_as_percent_of_ωB97M-V's_barrier": 38, "by_ωB97M-V_it_runs": "from the separate reactants to saddle 1", "its_parts_by_ωB97M-V_kJ_per_mol": {"energy_in_a_vacuum": -33.1, "the_continuum": 9.8, "zero_point_energy": 13.6, "thermal_enthalpy": -3.3, "minus_T_times_entropy": 66.3}, "the_same_rise_by_the_structures'_B3LYP-D4_kJ_per_mol": 56.7}, "rates": [{"celsius": 25, "barrier_by_ωB97M-V_kJ_per_mol": 53.3, "log10_of_the_rate_per_second_with_1_mol_per_L_of_etchant_with_its_parts_together": {"ωB97M-V": 3.5, "PBE0-D3(BJ)": 2.8, "r²SCAN-D4": 4.5, "LC-ωPBE-D3(BJ)": 2.8, "ωB97M-V in C-PCM": 1.0}}, {"celsius": 80, "barrier_by_ωB97M-V_kJ_per_mol": 65.4, "log10_of_the_rate_per_second_with_1_mol_per_L_of_etchant_with_its_parts_together": {"ωB97M-V": 3.2, "PBE0-D3(BJ)": 2.6, "r²SCAN-D4": 4.1, "LC-ωPBE-D3(BJ)": 2.6, "ωB97M-V in C-PCM": 1.1}}, {"celsius": 160, "barrier_by_ωB97M-V_kJ_per_mol": 82.9, "log10_of_the_rate_per_second_with_1_mol_per_L_of_etchant_with_its_parts_together": {"ωB97M-V": 3.0, "PBE0-D3(BJ)": 2.5, "r²SCAN-D4": 3.7, "LC-ωPBE-D3(BJ)": 2.5, "ωB97M-V in C-PCM": 1.3}}], "net_reaction": {"about": "That bond's reaction with the neutral reagent, between separate molecules in the continuum with no explicit water, each at 1 mol/L but for water, which is pure. Against eight measured equilibria, ωB97M-V's net reactions are 28 kJ/mol (109%) too favourable for the four in which HF replaces a borate's OH, and 6 (47%) off on average for the rest. Against the NBS tables (Wagman et al., J. Phys. Chem. Ref. Data 11, Suppl. 2, 1982), ωB97M-V in SMD hydrates a lone HF 14 kJ/mol (43%) too weakly, and a water 4 kJ/mol (16%) too strongly, which by itself makes the side with HF too high.", "smiles": "F + F[Si](F)(O[SiH3])O[SiH3] >> F[Si](F)(F)O[SiH3] + O[SiH3]", "free_energy_at_25_C_kJ_per_mol": {"ωB97M-V": -13.7, "PBE0-D3(BJ)": -11.6, "r²SCAN-D4": -17.3, "LC-ωPBE-D3(BJ)": -9.1, "CCSD(T)": -13.4, "ωB97M-V in C-PCM": -10.6}, "energy_without_thermal_terms_by_ωB97M-V_kJ_per_mol": -11.5}, "other_saddles_or_held_points": {"about": "These are the structures' own B3LYP-D4 energies, with no thermal terms, above the reactants' complex. None is on the paths above.", "list": [{"between": ["an adduct", "an adduct"], "is_a_saddle": true, "energy_kJ_per_mol": 15.0, "changing_bonds_ang": ["O–H 1.20", "O–H 1.21"]}, {"between": ["intermediate 1", "an adduct"], "is_a_saddle": true, "energy_kJ_per_mol": 29.3, "changing_bonds_ang": ["Si–O 2.70"]}, {"between": ["the products' complex", "an adduct"], "is_a_saddle": true, "energy_kJ_per_mol": 38.7, "changing_bonds_ang": ["Si–O 2.64", "O–H 1.09", "O–H 1.36"]}, {"between": ["the products' complex", "intermediate 1"], "is_a_saddle": true, "energy_kJ_per_mol": 49.2, "changing_bonds_ang": ["Si–O 2.28", "O–H 1.03", "O–H 1.54"]}]}, "starts_in_the_search": 9006, "series": ["Si–OSiH₃, with F or OSiH₃ on the centre, in which what changes is the number of OSiH₃ groups on the centre", "Si(OSiH₃)–OSiH₃, with OH or F on the centre, in which what changes is the number of F groups on the centre", "Si(OSiH₃)F₂–OSiH₃ with each etchant"], "structures_ang": {"the separate cluster": ["F 0.261 2.665 0.626", "Si -0.542 1.388 0.104", "F -1.991 1.951 -0.260", "O 0.155 0.840 -1.214", "Si 0.895 -0.224 -2.245", "O -0.681 0.331 1.283", "Si -0.407 -1.057 2.145", "H 0.279 -0.064 -3.579", "H 0.693 -1.600 -1.737", "H 2.336 0.105 -2.293", "H 0.588 -1.880 1.422", "H 0.105 -0.674 3.479", "H -1.691 -1.781 2.269"], "the reactants' complex": ["F -2.634 -0.502 -1.415", "Si -2.955 -0.100 0.097", "F -4.507 0.293 0.066", "O -2.123 1.185 0.526", "Si -1.325 2.620 0.324", "O -2.809 -1.350 1.067", "Si -2.049 -2.694 1.669", "F -1.072 -1.673 -4.292", "O 2.253 -1.165 -1.109", "P 0.712 -0.937 -1.291", "O 0.027 -1.025 0.118", "O 0.482 0.496 -1.869", "O 0.129 -1.980 -2.179", "O 3.298 0.550 0.559", "O 2.222 2.286 -1.290", "O 1.143 0.146 2.197", "H -1.280 2.967 -1.113", "H 0.039 2.472 0.873", "H -2.066 3.657 1.077", "H -1.560 -3.539 0.560", "H -0.944 -2.286 2.561", "H -3.071 -3.429 2.449", "H 4.189 0.436 0.925", "H 2.731 -0.539 -0.470", "H 0.437 -0.528 0.890", "H -0.586 -1.772 -3.434", "H 2.758 1.812 -0.612", "H 2.662 0.472 1.309", "H 1.177 1.223 -1.656", "H 2.829 2.452 -2.028", "H 1.204 -0.477 2.940", "H 0.691 0.929 2.552"], "saddle 1": ["F 2.333 0.510 -2.231", "Si 1.070 1.464 -1.983", "F 1.822 2.887 -2.249", "O -0.064 1.549 -3.121", "Si -1.257 0.664 -3.861", "O 0.683 1.601 -0.415", "Si -0.262 2.499 0.616", "F 0.149 -0.586 -1.730", "O -1.445 -0.649 2.375", "P -1.613 -1.621 1.156", "O -3.083 -2.184 1.308", "O -0.549 -2.666 1.103", "O -1.768 -0.786 -0.147", "O 1.545 -2.052 -0.272", "O 2.510 -0.177 1.147", "O 0.945 -0.413 3.420", "H -1.814 1.554 -4.907", "H -2.326 0.311 -2.904", "H -0.696 -0.546 -4.501", "H -1.690 2.245 0.329", "H 0.085 2.081 1.989", "H 0.040 3.937 0.424", "H 1.054 -1.497 -0.977", "H -0.519 -0.572 2.770", "H -3.265 -2.633 2.152", "H -0.969 -0.701 -0.782", "H 2.019 -0.241 2.001", "H 2.013 -1.340 0.321", "H 0.782 -2.406 0.303", "H 2.092 0.573 0.686", "H 1.183 -1.169 3.981", "H 0.996 0.364 4.001"], "intermediate 1": ["F 2.064 0.493 -3.589", "Si 1.036 0.173 -2.361", "F 1.249 1.734 -1.779", "O 1.618 -0.459 -0.922", "Si 1.988 -2.032 -0.495", "O -0.612 0.460 -2.537", "Si -1.836 -0.591 -2.988", "F 0.834 -1.407 -2.993", "O -0.687 2.726 0.736", "P -0.247 1.472 1.422", "O 1.260 1.089 1.193", "O -1.123 0.273 0.943", "O -0.361 1.675 2.967", "O -0.624 -1.900 2.202", "O 0.419 -0.432 4.330", "O -1.491 2.718 -1.593", "H 0.788 -2.894 -0.525", "H 3.034 -2.572 -1.392", "H 2.510 -1.949 0.887", "H -1.669 -1.025 -4.391", "H -3.082 0.198 -2.855", "H -1.885 -1.756 -2.079", "H -1.109 1.871 -2.009", "H -0.043 0.901 3.534", "H -1.430 -2.374 2.461", "H -0.946 -0.629 1.408", "H 0.029 -0.528 5.215", "H -0.255 -1.533 3.038", "H 1.380 -0.492 4.464", "H 1.452 0.567 0.357", "H -1.118 3.478 -2.074", "H -1.142 2.747 -0.578"], "saddle 2": ["F 1.600 -1.480 -1.123", "Si 1.331 -0.086 -1.940", "F 2.599 0.795 -2.468", "O -0.222 0.439 -2.078", "Si -1.167 1.788 -1.863", "O 1.518 0.787 -0.349", "Si 2.748 1.792 0.208", "F 1.287 -0.925 -3.378", "O -1.913 -0.573 2.797", "P -0.696 -0.817 1.861", "O 0.431 -1.250 2.840", "O -0.386 0.439 1.071", "O -0.945 -2.042 0.932", "O 2.547 -1.948 1.555", "O -1.939 -1.746 -1.405", "O -3.852 0.691 1.673", "H -1.470 2.351 -3.199", "H -2.421 1.364 -1.203", "H -0.461 2.797 -1.046", "H 2.408 2.070 1.619", "H 4.042 1.084 0.109", "H 2.773 3.043 -0.578", "H -2.703 -0.086 2.363", "H -1.389 -1.068 -1.845", "H 1.305 -1.523 2.376", "H 0.616 0.596 0.370", "H 3.329 -1.407 1.748", "H 2.332 -1.767 0.620", "H -1.355 -1.898 0.000", "H -1.822 -2.553 -1.930", "H -4.594 0.106 1.447", "H -3.532 1.028 0.818"], "intermediate 2": ["F 1.666 -1.405 -1.059", "Si 1.350 -0.077 -1.954", "F 2.589 0.831 -2.490", "O -0.213 0.392 -2.095", "Si -1.229 1.697 -1.928", "O 1.513 0.893 -0.376", "Si 2.690 2.004 0.124", "F 1.345 -0.973 -3.350", "O -1.899 -0.520 2.845", "P -0.670 -0.724 1.905", "O 0.473 -1.065 2.909", "O -0.417 0.493 1.060", "O -0.867 -2.013 1.043", "O 2.693 -1.475 1.653", "O -1.839 -1.861 -1.334", "O -3.942 0.470 1.599", "H -1.547 2.201 -3.284", "H -2.464 1.228 -1.264", "H -0.579 2.765 -1.138", "H 2.333 2.325 1.521", "H 4.017 1.362 0.041", "H 2.622 3.205 -0.731", "H -2.724 -0.143 2.377", "H -1.323 -1.174 -1.800", "H 1.371 -1.255 2.458", "H 0.690 0.705 0.299", "H 3.099 -2.335 1.845", "H 2.438 -1.516 0.712", "H -1.264 -1.923 0.105", "H -1.667 -2.683 -1.821", "H -4.613 -0.204 1.400", "H -3.632 0.775 0.729"], "saddle 3": ["F -1.120 2.910 3.288", "Si -0.233 1.901 2.367", "F -0.087 2.880 1.109", "O -1.226 0.658 2.261", "Si -1.759 -0.899 2.117", "O 1.141 0.708 1.135", "Si 2.476 -0.151 1.691", "F 1.034 1.830 3.351", "O 0.017 1.372 -2.614", "P -0.947 0.449 -1.810", "O -1.697 -0.434 -2.840", "O -2.029 1.462 -1.248", "O -0.269 -0.329 -0.725", "O -0.840 -2.766 -3.301", "O 0.423 -2.965 -0.925", "O 1.883 2.449 -1.205", "H -2.422 -1.257 3.391", "H -2.732 -0.960 1.007", "H -0.619 -1.809 1.877", "H 3.536 0.823 2.023", "H 2.906 -1.044 0.592", "H 2.108 -0.944 2.884", "H -1.316 -1.382 -3.054", "H 0.614 0.294 0.370", "H -0.191 -2.796 -4.021", "H -2.720 1.062 -0.692", "H -0.053 -3.474 -0.251", "H -0.335 -2.982 -2.471", "H 0.186 -2.024 -0.753", "H 1.681 2.170 -0.292", "H 1.836 3.418 -1.192", "H 0.755 1.829 -2.069"], "the products' complex": ["F -2.465 -0.803 -0.954", "Si -2.248 -1.873 0.354", "F -3.327 -2.892 -0.320", "O -0.635 -2.061 -0.055", "Si 0.499 -3.140 0.544", "O 2.055 1.896 0.839", "Si 2.511 0.531 1.671", "F -2.081 -2.922 1.679", "O -1.493 1.049 -2.637", "P -0.132 1.073 -1.844", "O 0.442 -0.383 -1.784", "O -0.279 1.670 -0.471", "O 0.801 1.868 -2.784", "O 2.947 2.645 -1.675", "O -2.764 -0.638 1.370", "O -2.407 1.805 0.844", "H -0.008 -4.526 0.445", "H 1.684 -2.977 -0.326", "H 0.851 -2.809 1.942", "H 1.483 0.169 2.678", "H 2.699 -0.614 0.747", "H 3.793 0.854 2.336", "H 1.698 2.189 -2.364", "H 1.150 1.873 0.432", "H 0.002 -1.009 -1.130", "H -1.519 1.799 0.299", "H 3.714 2.128 -1.969", "H 2.803 2.392 -0.731", "H -2.137 0.433 -2.221", "H -2.780 -0.852 2.316", "H -2.596 0.816 1.100", "H -2.262 2.311 1.664"]}, "run_times": ["search by a learned potential (OrbMol-v2) plus a model of solvation (32 atoms): 753 s on 32 vCPUs (AMD EPYC).", "convergence of saddles, with the descents to their ends, by B3LYP-D4 in C-PCM water, in PySCF, 7 runs (32 atoms): 1,011 to 1,987 s each on 16 vCPUs (AMD EPYC, Intel Xeon).", "relaxation of the lowest candidates by B3LYP-D4 in C-PCM water, in PySCF, 4 runs (32 atoms): 713 to 869 s each on 16 vCPUs (AMD EPYC).", "vibrations by B3LYP-D4 in C-PCM water, in PySCF, 7 runs (32 atoms): 1,045 to 1,611 s each on 32 vCPUs (AMD EPYC, Intel Xeon).", "def2-TZVPD single points in PySCF, in four functionals in SMD water, and in ωB97M-V also in C-PCM and a vacuum, 11 runs (32 atoms): 800 to 1,322 s each on 8 vCPUs (AMD EPYC, Intel Xeon).", "search by a learned potential (OrbMol-v2) plus a model of solvation, 2 runs (13 to 19 atoms): 125 to 689 s each on 16 vCPUs (AMD EPYC, Intel Xeon).", "relaxation of the lowest candidates by B3LYP-D4 in C-PCM water, in PySCF, 4 runs (2 to 13 atoms): 12 to 272 s each on 4 vCPUs (AMD EPYC).", "vibrations by B3LYP-D4 in C-PCM water, in PySCF, 2 runs (13 to 19 atoms): 110 to 299 s each on 16 vCPUs (AMD EPYC, Intel Xeon).", "relaxation of the lowest candidates by B3LYP-D4 in C-PCM water, in PySCF (19 atoms): 320 s on 8 vCPUs (AMD EPYC).", "search by a learned potential (OrbMol-v2) plus a model of solvation, 3 runs (2 to 9 atoms): 11 to 175 s each on 4 vCPUs (AMD EPYC).", "vibrations by B3LYP-D4 in C-PCM water, in PySCF, 3 runs (2 to 9 atoms): 7 to 130 s each on 4 vCPUs (AMD EPYC).", "def2-TZVPD single points in PySCF, in four functionals in SMD water, and in ωB97M-V also in C-PCM and a vacuum, 5 runs (2 to 19 atoms): 11 to 360 s each on 4 vCPUs (AMD EPYC)."]}